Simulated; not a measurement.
{"property": "capture of carriers at a defect's level", "host": "monoclinic HfO₂", "formula": "HfO2", "space_group": "P2_1/c", "defect": "Sr on a site of Hf next to an interstitial Li", "symbol": "Sr_Hf–Li_i", "level": "(+1/0)", "series": ["Capture at the levels of Sr_Hf–Li_i in monoclinic HfO₂", "Capture at the (+1/0) level of Sr_Hf in monoclinic HfO₂, alone and with a neighbouring defect", "Capture at the (+1/0) level of Li_i in monoclinic HfO₂, alone and with a neighbouring defect"], "method": "Every value is calculated by DFT, and not measured, in our plane-wave PAW DFT code. Each is under its method's name: the screened hybrid HSE06; DD-r²SCAN, which is r²SCAN with a share of 1/ε∞ = 0.22 of unscreened exact exchange; the middle-range hybrid HISS; or plain r²SCAN, whose gap is too narrow. The cell has 144 sites, on r²SCAN's lattice, with one mean-value k-point and smooth cutoffs centred on 510 eV (HSE06 and HISS) and 540 eV (DD-r²SCAN and r²SCAN). Each charge's start came from a search of many sites, shapes and spins in r²SCAN and HSE06, on an earlier build. HSE06 relaxed those starts. To find two states that a downhill path joins, one charge's structure is then given the other charge and relaxed. Each method relaxed both states at those spins, and followed each along the line through the minima, with closed shells kept unpolarised. Lower electronic states were searched for at both minima's structures, and not at the other points. The points take a looser SCF tolerance than the default, which moved a test's energy by under 0.2 meV. Where the carrier leaves its orbital on the defect, the difference of the two curves is extended as a straight line. Levels have Kumagai and Oba's correction (Phys. Rev. B 89, 195205), and count from that method's own band edges. The ions beyond the cell are added, as a second vibration that a point charge displaces, to the relaxation energies, Huang–Rhys factors, light, barriers and cross-sections. Cross-sections follow Alkauskas, Yan and Van de Walle (Phys. Rev. B 90, 075202), on each method's anharmonic curves. All take HSE06's electron–phonon coupling with the bands within 26 meV of the edge, uncorrected for the cell's charge, and a point charge's Sommerfeld factor at HSE06's harmonic mean mass. That analysis is by our own code. There is no spin–orbit coupling, dispersion term, vibrational entropy or narrowing of the gap by vibrations.", "lab_check": {"result": "This kind missed most of the marks that were set before it was compared with measurements. Only its levels passed. The figures are HSE06's, mostly for Si, Ge and GaN, and no gate oxide or silicon nitride was checked.", "levels": "Passed in HSE06 and DD-r²SCAN, and missed in the other two. 55 of 57 were found, and missed by 0.13 eV on average (10% of the gap), and by up to 0.67. DD-r²SCAN's missed by 0.13, HISS's by 0.18 and r²SCAN's by 0.28. Differences within a host missed by 0.14 eV, which is 90% of their mean size, though those over 0.2 eV had the right sign in 93% of pairs. The only three in oxides (Ga₂O₃ and ZnO) were all about 0.4 eV too shallow (34 to 71% of their depth). HSE06's gaps of GaN and AlN are 8% too narrow, and the other hybrids' 5 to 16% too wide. Oxides' gaps may be further off.", "relaxation_energies": "Missed. 20 were too large by 0.17 eV on average (53% of the measured mean), as an offset and not a factor, and the other hybrids' were larger still. In GaN about 0.07 eV of that comes from how the measured ones are defined. Changes within a host were good to 28%, and those over 0.1 eV had the right sign in 96% of pairs. Ten phonon energies were 37% too low, largely as they leave out the ions beyond the cell.", "light": "Missed. All 16 energies were too low, by 0.45 eV on average (17%; DD-r²SCAN's missed by 12% and HISS's by 11%) and by up to 1.3 in ZnO, though changes over 0.2 eV within a host all had the right sign. Ten widths in GaN were within 11% on average, but their order was unreliable.", "cross_sections": "Missed badly. 30 of 44 got a value. The 16 that release under three times their relaxation energy were off by a median factor of 10, and by up to 10⁵. The other 14 were off by a median factor of about 6,000, and by up to 10¹⁰ or more, nearly all too low, as were all 7 at attractive centres.", "barriers": "Missed. The cross-sections' own had a value for only 11, which missed by 0.02 eV on average, or as much as their size. Of the 16 classical barriers on the curves, 8 were under 0.1 eV, and the rest were 0.12 to 2.3 eV. So a high barrier or a small cross-section here doesn't show that the real capture is slow."}, "known_error": "A random sample, of 69 levels of 25 defects, was repeated in HSE06 in a cell about twice as large, at one k-point. In gaps over 2 eV the levels moved by 0.3% of the gap on average, the relaxation energies by 1.5% of their mean and the barriers by 5% of theirs. In narrower gaps those were 1.3%, 7% and 27%, the last mostly in a few cases. Cross-sections typically moved under twofold, but at worst by over 10⁵ (in Ge). By the later, fuller set of those repeats, about one in nine distances between the minima, and one in seven Huang–Rhys factors, moved by 10% or more. Searching 26 crossings in all coordinates changed their barriers by about 20% of their mean, and lowered 5 by over 0.1 eV. In a small cell, VASP's HSE06 repeated 172 sums of the two relaxation energies to 0.3% of their mean in the wider gaps, and to 0.5% in the narrower. In one more it ended in another electronic state, and was 55% higher. A barrier that rests on an extended curve is rough. Searching 61 defects again, with three times the random moves, found a lower state at 7 of their 183 stable charges (4%).", "definitions": "Q is the mass-weighted distance along the straight line from the higher charge's minimum (x = 0) to the lower's (x = 1). A charge's relaxation energy is its energy at the other's structure above its own minimum. Its phonon energy is from the cell's curvature along Q about that minimum, and its Huang–Rhys factor counts the phonons in its relaxation. A barrier on the curves is the least classical energy at which the two states meet, with the carrier at its band's edge. Tunnelling or a crossing off the line can make a real activation energy far lower, and a repulsive centre's field adds to it. Marcus's is (released − λ)²/4λ, for the mean relaxation energy λ, where the two are within twofold. A capture is inverted if it releases more than the final charge's relaxation energy. Light's energies are vertical ones, between the level and that band's edge. They're given where they lie in the gap and both charges keep the carrier on the defect, and don't show that it glows. A width is at half height, for a Gaussian. It takes one vibration along the line for all those in the cell, and so is narrower than they would give wherever soft and stiff ones both take part. A cross-section is for direct capture by many phonons alone, into one final structure, and is the coefficient over √(3kT/m), with the density-of-states mass. It leaves out capture through excited or hydrogen-like states, other vibrations, Auger capture and light, so a real one can be far larger. The carrier is taken to be in its band, though many oxides trap holes by themselves. A host's atom between the sites, with an empty site beside it, has sometimes just swung aside by about 1 Å, with its bonds whole. A small v is a vacancy.", "notes_with_values_in_HSE06_unless_they_name_another_method": ["In this host HSE06 traps a hole with no defect, about 0.11 eV from its band's edge. So a defect binds one only by as much as its level is deeper than that.", "Some of these results are doubtful; see the notes after them."], "band_gap_eV": {"HSE06": 5.72, "DD-r²SCAN": 6.58, "HISS": 6.58, "r²SCAN": 4.59}, "level_above_valence_band_eV": {"HSE06": 1.32, "DD-r²SCAN": 1.57, "HISS": 1.87, "r²SCAN": 0.32}, "distance_between_the_minima_u½Å": {"HSE06": 7.72, "DD-r²SCAN": 7.9, "HISS": 7.83, "r²SCAN": 7.83}, "longest_move_of_an_atom_Å": {"HSE06": 1.5, "DD-r²SCAN": 1.51, "HISS": 1.51, "r²SCAN": 1.51}, "part_of_each_relaxation_energy_from_ions_beyond_the_cell_eV": 0.28, "states": [{"charge": 1, "net_spin_μB": 0, "structure_in_HSE06": "One O lies between the sites, with 1 O at 1.44 Å, 1 Li at 1.87 Å, 1 Hf at 2.09 Å and 1 Sr at 2.59 Å. One Sr lies on a 7-fold site of Hf, with 7 O at 2.27 to 2.59 Å. One Li lies between the sites, with 5 O at 1.80 to 2.16 Å and 4 Hf at 2.60 to 2.80 Å. A 3-fold site of O is empty, 1.49 Å from the O, 1.85 Å from the Sr and 2.65 Å from the Li.", "relaxation_energy_eV": {"HSE06": 2.38, "DD-r²SCAN": 2.48, "HISS": 3.05, "r²SCAN": 1.2}, "phonon_energy_meV": {"HSE06": 62, "DD-r²SCAN": 62, "HISS": 67, "r²SCAN": 54}, "Huang_Rhys_factor": {"HSE06": 37.0, "DD-r²SCAN": 39.0, "HISS": 45.0, "r²SCAN": 20.0}}, {"charge": 0, "net_spin_μB": 1, "structure_in_HSE06": "One Sr lies on a 7-fold site of Hf, with 7 O at 2.26 to 2.51 Å. One Li lies between the sites, with 4 O at 1.82 to 2.01 Å and 3 Hf at 2.57 to 2.76 Å. Those two atoms are 3.75 Å apart.", "relaxation_energy_eV": {"HSE06": 4.26, "DD-r²SCAN": 4.52, "HISS": 4.59, "r²SCAN": 4.12}, "phonon_energy_meV": {"HSE06": 41, "DD-r²SCAN": 41, "HISS": 43, "r²SCAN": 39}, "Huang_Rhys_factor": {"HSE06": 100.0, "DD-r²SCAN": 110.0, "HISS": 100.0, "r²SCAN": 100.0}}], "electron_capture": {"reaction": "Sr_Hf–Li_i(+1) + e⁻ → Sr_Hf–Li_i(0)", "centre": "attractive", "energy_released_eV": {"HSE06": 4.4, "DD-r²SCAN": 5.01, "HISS": 4.7, "r²SCAN": 4.26}, "barrier_rests_on_an_extended_curve_in": "HSE06, DD-r²SCAN, HISS and r²SCAN", "barrier_on_the_curves_eV": {"HSE06": 0.0, "DD-r²SCAN": 0.0, "HISS": 0.01, "r²SCAN": 0.0}, "Marcus's_barrier_eV": {"HSE06": 0.09, "DD-r²SCAN": 0.16, "HISS": 0.05}, "emitted_light_eV": {"HSE06": 0.14, "DD-r²SCAN": 0.5, "HISS": 0.11, "r²SCAN": 0.15}, "no_cross_section": "No usable electron–phonon coupling was obtained."}, "hole_capture": {"reaction": "Sr_Hf–Li_i(0) + h⁺ → Sr_Hf–Li_i(+1)", "centre": "neutral", "energy_released_eV": {"HSE06": 1.32, "DD-r²SCAN": 1.57, "HISS": 1.87, "r²SCAN": 0.32}, "barrier_rests_on_an_extended_curve_in": "DD-r²SCAN", "Marcus's_barrier_eV": {"HSE06": 0.3, "DD-r²SCAN": 0.27, "HISS": 0.25}, "absorbed_light_that_frees_the_carrier_eV": {"HSE06": 5.58, "DD-r²SCAN": 6.08, "HISS": 6.47, "r²SCAN": 4.44}, "doubts_on_the_cross_section": "The coupling was taken at a minimum beyond the stretch over which the curves follow one orbital, so it may be another orbital's.", "direct_multiphonon_cross_section_at_300_K_cm²": {"HSE06": "under 1e-24", "DD-r²SCAN": "under 1e-24", "HISS": "under 1e-24", "r²SCAN": "under 1e-24"}, "in_HSE06": {"coupling_eV_per_u½Å": 0.0079, "coupling_taken_at": "Sr_Hf–Li_i(+1)", "Sommerfeld_factor_at_300_K": 1.0}}, "agreement_between_methods": {"the_level_lies": {"in the gap's lower half": "HSE06, DD-r²SCAN, HISS and r²SCAN"}, "the_lower_barrier_on_the_curves_is": {"the electron's": "HSE06, DD-r²SCAN, HISS and r²SCAN"}, "the_electron's_capture_is": {"inverted": "HSE06, DD-r²SCAN, HISS and r²SCAN"}, "the_hole's_capture_is": {"not inverted": "HSE06, DD-r²SCAN, HISS and r²SCAN"}, "range_of_λ_among_the_hybrids_as_percent_of_its_mean": 14}, "atoms_in_HSE06": {"orbital_that_takes_the_carrier": "By Löwdin's projections at x = 0.5 and one k-point, which can make like atoms differ, it has 36% on O1 (mostly p), 29% on O2 (mostly p) and 11% on O7 (mostly p), and 5% on the half of the atoms that is furthest from the defect.", "bonds_and_near_distances_that_change_most_Å_from_+1_to_0": ["O1–O2 1.442 → 2.810", "Hf2–O1 3.297 → 2.103", "Hf3–O1 2.989 → 3.876", "O1–O7 2.82 → 2.11", "Hf1–O7 2.147 → 2.695", "O6–Li1 2.157 → 2.537", "Hf4–Li1 2.803 → 3.014"], "columns": "atom | place at x = 0, in Å from the defect's middle | move to x = 1, in Å | moments at x = 0 and 1, in μB | Bader charges likewise", "nearest_atoms": ["O1 | -0.03 -0.75 -0.31 | 0.96 1.12 0.26 | 0.00 0.40 | -0.73 -1.15", "Sr1 | -1.16 1.55 -0.62 | 0.02 0.02 0.01 | 0.00 0.02 | 1.60 1.61", "Li1 | 0.76 -1.46 1.24 | -0.13 0.14 -0.24 | 0.00 0.00 | 0.86 0.87", "O2 | -0.09 -1.86 -1.23 | -0.03 -0.06 -0.07 | 0.00 0.01 | -0.77 -1.39", "O3 | 0.01 -0.18 2.27 | -0.03 -0.05 0.05 | 0.00 0.00 | -1.42 -1.42", "O4 | -0.52 -2.80 1.32 | 0.01 0.07 -0.03 | 0.00 0.00 | -1.40 -1.42", "O5 | 2.27 -2.32 0.36 | -0.04 0.07 0.00 | 0.00 0.00 | -1.44 -1.46", "O6 | 1.78 -2.36 2.91 | 0.03 -0.03 0.06 | 0.00 0.00 | -1.43 -1.42", "O7 | 2.48 0.23 0.53 | 0.41 0.06 0.20 | 0.00 0.51 | -1.44 -1.07", "O8 | -0.04 3.38 -1.36 | -0.02 0.04 0.01 | 0.00 0.00 | -1.35 -1.34", "O9 | -2.07 0.09 -2.16 | 0.01 0.01 0.01 | 0.00 0.00 | -1.39 -1.40", "O10 | -0.44 2.39 1.48 | -0.04 0.00 0.06 | 0.00 0.00 | -1.34 -1.34", "Hf2 | 1.24 1.45 1.79 | -0.04 -0.05 -0.03 | 0.00 0.00 | 2.71 2.74", "Hf3 | -1.80 -1.29 2.04 | -0.03 -0.02 0.05 | 0.00 0.00 | 2.77 2.75", "Hf4 | 3.44 -1.29 2.03 | 0.00 -0.02 0.04 | 0.00 0.01 | 2.75 2.75", "Hf5 | -1.36 -3.56 -0.53 | 0.05 0.09 -0.06 | 0.00 0.00 | 2.78 2.78"]}, "curves_in_HSE06": {"columns": "x | Q in u½Å | the cell's energy in eV above its own minimum, of Sr_Hf–Li_i(+1) | of Sr_Hf–Li_i(0). Brackets mark a point that the curve leaves out, as one charge's electrons are changing their state there or before it, and a dash one that wasn't obtained.", "points": ["-0.27 | -2.08 | 2.604 | –", "-0.20 | -1.57 | 1.415 | –", "-0.14 | -1.07 | 0.620 | (4.909)", "-0.08 | -0.61 | 0.188 | (4.432)", "0.00 | 0.00 | 0.000 | (3.975)", "0.10 | 0.77 | 0.246 | 2.975", "0.20 | 1.54 | 0.843 | 2.014", "0.30 | 2.31 | 1.581 | 1.448", "0.40 | 3.09 | 2.244 | 1.190", "0.50 | 3.86 | 2.668 | 1.090", "0.60 | 4.63 | 2.791 | 0.988", "0.70 | 5.40 | (2.673) | 0.754", "0.80 | 6.17 | (2.435) | 0.411", "0.90 | 6.94 | (2.206) | 0.117", "1.00 | 7.72 | (2.093) | 0.000", "1.11 | 8.58 | (2.203) | 0.172", "1.21 | 9.33 | (2.557) | 0.610", "1.31 | 10.13 | (3.247) | 1.399", "1.42 | 10.99 | (4.339) | 2.587"]}, "host_crystal": {"primitive_cell_Å": ["5.1136 0.0000 -0.0068", "0.0000 5.1816 0.0000", "-0.8647 0.0000 5.2237"], "supercell_matrix": [[-1, 2, -1], [1, 2, 1], [2, -1, -1]], "nearest_image_Å": 12.4, "means_over_directions_in_r²SCAN": {"optical_permittivity": 4.55, "static_permittivity": 17.6, "mean_longitudinal_optical_phonon_meV": 83}, "masses_of_one_band_and_valley_in_HSE06": {"electron": {"density_of_states": 1.6, "harmonic_mean": 1.3}, "hole": {"density_of_states": 3.1, "harmonic_mean": 2.7}}}, "notes_on_the_results": {"notes_with_values_in_HSE06_unless_they_name_another_method": ["At the other charge's structure Sr_Hf–Li_i(+1) has a lower electronic state than the one whose values are given: by 0.73 eV in HSE06 (net spin 2 μB), 0.85 eV in DD-r²SCAN (net spin 2 μB), 0.85 eV in HISS (net spin 2 μB) and 0.46 eV in r²SCAN (net spin 2 μB).", "Sr_Hf–Li_i(0) is never the lowest charge (a negative U), by at least 0.19 eV: +1 and -1 are equal at 1.13 eV from the valence band's edge.", "In HSE06 the relaxation energy of Sr_Hf–Li_i(+1) is from a calculated point that the curves leave out, where the carrier has partly spread. The extended curve passes above it, at 2.64 eV, since the spreading lowers that point and the extension can overshoot.", "In HSE06, DD-r²SCAN, HISS and r²SCAN the carrier changes its orbital on the defect between the minima. The curves keep to one orbital, so barriers beyond that change are less sure.", "In HSE06, DD-r²SCAN, HISS and r²SCAN a curve has a hump between the minima, so the straight line is a poor path, and its barriers, phonon energies and cross-sections may be far off.", "In DD-r²SCAN the relaxation energy of Sr_Hf–Li_i(+1) is from a calculated point that the curves leave out, where the carrier has partly spread. The extended curve passes above it, at 2.75 eV, since the spreading lowers that point and the extension can overshoot, so the hole's barrier is rough.", "In HISS the relaxation energy of Sr_Hf–Li_i(+1) is from a calculated point that the curves leave out, where the carrier has partly spread. The extended curve passes above it, at 3.38 eV, since the spreading lowers that point and the extension can overshoot.", "In r²SCAN the relaxation energy of Sr_Hf–Li_i(+1) is from a calculated point that the curves leave out, where the carrier has partly spread. The extended curve passes above it, at 3.29 eV, since the spreading lowers that point and the extension can overshoot."]}, "run_times": ["HSE06 relaxation and search for lower electronic states in our DFT code, 3 runs (145 atoms): 31 to 69 s each on one H100.", "HSE06 in our DFT code: both charges' relaxations, the points of both curves, and the searches for lower electronic states (145 atoms): 362 s on one H100.", "HSE06 relaxation of the perfect supercell, and band edges in the primitive cell, in our DFT code (144 atoms): 19 s on one H200.", "HSE06 electron–phonon couplings with the band edges in our DFT code (145 atoms): 67 s on one H100.", "DD-r²SCAN in our DFT code: both charges' relaxations, the points of both curves, and the searches for lower electronic states (145 atoms): 474 s on one H100.", "DD-r²SCAN relaxation of the perfect supercell, and band edges in the primitive cell, in our DFT code (144 atoms): 17 s on one H200.", "HISS in our DFT code: both charges' relaxations, the points of both curves, and the searches for lower electronic states (145 atoms): 437 s on one H100.", "HISS relaxation of the perfect supercell, and band edges in the primitive cell, in our DFT code (144 atoms): 49 s on one H200.", "r²SCAN in our DFT code: both charges' relaxations, the points of both curves, and the searches for lower electronic states (145 atoms): 1,900 s on 32 vCPUs (AMD EPYC 9755).", "r²SCAN relaxation of the perfect supercell, and band edges in the primitive cell, in our DFT code (144 atoms): 20 s on 32 vCPUs (AMD EPYC)."]}